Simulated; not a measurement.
{"formula": "CaSnSb", "space_group": "P4/nmm", "property": "relaxed structure and formation energy", "method": {"name": "r²SCAN+rVV10", "program": "dft"}, "notes": ["A learned potential took the relaxation's first steps, and DFT finished it. No distortion of lower symmetry was looked for, except any that an order of spins or orbitals brings, so the crystal may be unstable against one.", "The values with spin–orbit coupling rest on a further run, with no atom moved. All the others leave it out.", "The hull is built from a list of measured and predicted phases of these elements, in the same method. Most of those were relaxed by a learned potential and then loosely by DFT, which in a few left the potential's cell as it was.", "The states at the Fermi level are averaged over about 0.1 eV.", "The formation energy is relative to fcc Ca, grey Sn and rhombohedral Sb.", "Our list of phases has no other structure of this formula, so none was compared."], "structure": {"origin_choice": 2, "cell": {"a": 4.438, "c": 9.356}, "sites": [["Ca", "2c", 0.25, 0.25, 0.175], ["Sn", "2c", 0.25, 0.25, 0.5366], ["Sb", "2c", 0.25, 0.25, 0.8319]], "relaxed_in": "r²SCAN+rVV10", "before_relaxation": {"source": "a calculated one from the Alexandria database", "space_group": "P4/nmm", "origin_choice": 2, "cell": {"a": 4.47, "c": 9.474}, "sites": [["Ca", "2c", 0.25, 0.25, 0.1769], ["Sn", "2c", 0.25, 0.25, 0.5376], ["Sb", "2c", 0.25, 0.25, 0.8338]]}}, "values": {"formation_energy_eV_per_atom": -0.683, "energy_above_hull_meV_per_atom": 44, "cohesive_energy_eV_per_atom": 3.51, "band_gap_eV": 0.0, "states_at_fermi_level_per_eV_per_atom": 0.27, "unenhanced_sommerfeld_coefficient_mJ_per_K2_per_mol_of_atoms": 0.65, "density_g_per_cm3": 5.06, "volume_Å3_per_atom": 30.71, "magnetic_order": "none", "formation_energy_with_spin_orbit_eV_per_atom": -0.685, "band_gap_with_spin_orbit_eV": 0.0, "states_at_fermi_level_with_spin_orbit_per_eV_per_atom": 0.29, "dimensions_of_bonding": 3, "is_polar": false, "nearest_neighbours_Å": {"Sn–Sb": 2.76, "Ca–Sb": 3.14}, "neighbours": {"Ca": "5 Sb (4 at 3.14 and 1 at 3.21 Å) and 1 Sn at 3.38 Å", "Sn": "1 Sb at 2.76 Å, 4 Sn at 3.21 Å and 1 Ca at 3.38 Å", "Sb": "1 Sn at 2.76 Å and 5 Ca (4 at 3.14 and 1 at 3.21 Å)"}, "lowest_mixture_of_other_formulas": [{"formula": "CaSb", "space_group": "P-62m", "share_of_atoms": 0.667, "formation_energy_eV_per_atom": -1.09, "structure_is_by_analogy": true}, {"formula": "Sn", "share_of_atoms": 0.333}], "energy_above_that_mixture_meV_per_atom": 44}, "notes_on_the_results": {"notes": ["No moments survive from a start with parallel spins."], "on_the_method": {"known_error": "On compounds with a large volume per atom in our tests, it missed measured formation enthalpies by 0.06 eV per atom and volumes by 1.7% on average. Its competing phases and elements may have used any of our builds. Put on one zero, their energies agreed within 0.13 meV per atom in nine of ten, but about one magnetic run in fifty ended in another state."}}, "run_times": {"relaxation_and_ground_state": ["The learned potential PET-MAD, first guess at the structure, which DFT may not use (6 atoms): 14 s on 4 vCPUs (AMD EPYC).", "r²SCAN+rVV10 single point, 4 runs (6 atoms): from 8 s (192 k-points, light settings) to 15 s (486 k-points) on 4 vCPUs (AMD EPYC), summing to 43 s.", "r²SCAN+rVV10 relaxation (6 atoms, 196 k-points, 6 steps): 20 s on 4 vCPUs (AMD EPYC).", "r²SCAN+rVV10 single point with band energies (6 atoms, 294 k-points, bands at 126 k-points): 5 s on 16 vCPUs (AMD EPYC).", "r²SCAN+rVV10 single point with density of states (6 atoms, 147 k-points, 1,176-point k-mesh for the density of states): 11 s on 4 vCPUs (AMD EPYC).", "r²SCAN+rVV10+SOC single point with density of states (6 atoms, 147 k-points, 1,176-point k-mesh for the density of states): 21 s on 16 vCPUs (AMD EPYC).", "Together these used 13 vCPU-minutes."]}}